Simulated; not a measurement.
{"formula": "LaPtGa", "space_group": "P-6m2", "property": "electric field gradients and quadrupole couplings", "method": {"name": "r²SCAN", "program": "dft", "known_error": "These runs use's own PAW data, which differ from the ground state's."}, "notes": ["The gradients are for atoms at rest. Vzz is the tensor's principal value of largest size. A coupling is the size of eQVzz/h, for the isotope's tabulated quadrupole moment Q (Stone, IAEA, INDC(NDS)-0833, 2021).", "Spin–orbit coupling is left out, which can move the gradients at and beside Pt. In our tests it moved some heavy elements' by next to nothing, and Bi's in Bi₂Se₃ by over half.", "We haven't compared a gradient at Pt with measurement, so the known error doesn't cover it."], "caution": "Some of these results are doubtful; see the notes after them.", "values": {"sites": {"La": {"Vzz_1e21_V_per_m2": -8.76, "asymmetry": 0.0, "isotope": "139La", "quadrupole_coupling_size_MHz": 43.6, "highest_NQR_line_MHz": 9.35}, "Pt": {"Vzz_1e21_V_per_m2": 43.7, "asymmetry": 0.0, "Vzz_axis": "along c"}, "Ga": {"Vzz_1e21_V_per_m2": 11.7, "asymmetry": 0.0, "isotope": "69Ga", "quadrupole_coupling_size_MHz": 48.5, "highest_NQR_line_MHz": 24.3}}}, "structure": {"cell": {"a": 4.441, "c": 4.014}, "sites": [["La", "1a", 0, 0, 0], ["Pt", "1d", "1/3", "2/3", 0.5], ["Ga", "1f", "2/3", "1/3", 0.5]], "relaxed_in": "r²SCAN", "starting_structure": "a calculated one from the Alexandria database"}, "ground_state": {"method": "r²SCAN", "program": "dft", "energy_above_hull_meV_per_atom": 26, "magnetic_order": "none"}, "notes_on_the_results": {"notes": ["By Löwdin's projections in the DFT code, Pt's d orbitals hold 9.01 electrons, and dxy + dx²−y² − (dxz + dyz)/2 − dz² is −0.09, with z along the axis of Vzz. These counts move charge from anions to cations, so they compare only between sites with like neighbours, and to about 0.03 electron. A positive imbalance makes Vzz more positive, but uneven p orbitals, which aren't counted, often outweigh it.", "The gradient at Pt is what is left of large parts that cancel.", "At La and Ga, a coarser mesh of k-points may change the gradient by up to a quarter, or by 0.04 × 10²¹ V/m² where it is small.", "The remaining notes are on the crystal's structure and ground state.", "The crystal lies 26 meV per atom above another structure of this formula, one from the Materials Project in space group Pnma."]}, "run_times": {"this_property": ["r²SCAN single point with electric field gradients (3 atoms, 17,500 k-points): 2.8 min on 4 vCPUs (Intel Xeon).", "r²SCAN single point with electric field gradients on a coarser k-mesh as a check (3 atoms, 7,220 k-points): 48 s on 4 vCPUs (Intel Xeon).", "r²SCAN single point (3 atoms, 3,825 k-points): 26 s on 4 vCPUs (Intel Xeon).", "Together these used 16 vCPU-minutes."]}}